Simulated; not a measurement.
{"fragment": "CH3C(CH)O", "formula": "C3H4O", "face": "Ru(0001)", "about": "Part of a network of reactions for the thermal atomic layer deposition of Ru on itself. The slab was cut from the crystal at rev-vdW-DF2's lattice (a = 2.711, c = 4.276 Å), and is 6.4 Å thick, with its lowest 50% of atoms held. In rev-vdW-DF2's tests of this slab with Cl, CO and an adatom, a finer k-mesh than the energies' moved an energy of adsorption by up to 0.01 eV (0.5%), a wider cell (where the site was the same) by 0.01 eV (0.6%), and more held layers by 0.07 eV (3.3%), where the percentages are of those energies' mean size.", "method": "Plane-wave PAW DFT. rev-vdW-DF2 made the structures and vibrations, from starts that learned potentials proposed, and r²SCAN+rVV10, optB88-vdW and RPBE are single points on those structures. optB88-vdW is close kin to rev-vdW-DF2, so their agreement shows little, and RPBE has no dispersion, so it binds large fragments too weakly. A star marks what is adsorbed. Each fragment is alone in its cell on a clean face, where a film that grows is crowded and rough. Energies are electronic, with no zero-point energy unless they say so. The slab is Ru64, with its lowest 32 atoms held, in a cell of 1.02 nm² by 25 Å, with a dipole correction. Its k-mesh is 2×2 shifted for structures and 3×3 shifted for energies, which are extrapolated from a Gaussian smearing of 0.2 eV. Each energy had a search for lower electronic states. rev-vdW-DF2's also tested for a magnet, and the other methods have spin only where it found one. Free molecules and solids were relaxed in rev-vdW-DF2 too, in cells and meshes of their own, and each method has one cutoff for them and the slab. Atoms count as bonded within 1.22 times the sum of their covalent radii plus 0.1 Å, and hollows of different stacking aren't told apart. Wavenumbers are with the slab held still, so by the reduced mass the stretch of a bond to one of its atoms is too low, by up to about half where that atom is much the lighter.", "search": "The learned potential PET-MAD relaxed 112 starts, which were made by docking it at random sites. It then tried 64 changes to the lowest. Another learned potential relaxed 144 more starts. DFT relaxed 2 of the proposed structures.", "known_errors": ["Against 9 binding energies of H, O and small molecules on Ru, Rh and Ir, derived from measurements, the mean absolute error was 0.33 eV (29% of the mean size) in rev-vdW-DF2, 0.49 (43%) in r²SCAN+rVV10, 0.33 (29%) in optB88-vdW and 0.29 (25%) in RPBE. In rev-vdW-DF2, all of them were too strong. RPBE's error is mostly that of NH₃ and two alkanes, which it binds too weakly or not at all. In rev-vdW-DF2, 7 differences between them of over 0.2 eV (0.61 on average) were 25% off, and 100% had the right sign. So rev-vdW-DF2 missed our pass mark (0.2 eV and 25%, with differences under 50% off and 85% right in sign). Trends between faces are barely tested. No measured case had a halogen, a precursor or a large ligand, or was on Mo or a compound.", "A random 75 early fragments were searched again, about three times as hard and from another seed. In rev-vdW-DF2 that found a state over 0.1 eV lower (3% of a mean formation energy) in 6 of them, by at most 0.8 eV. The larger ones among them had had about 50 to 65 starts on PET-MAD, where later ones have 112."], "formation_energy_eV": {"reaction": "3 CH4(g) + H2O(g) → CH3C(CH)O* + 5 H2(g)", "rev-vdW-DF2": 2.05, "r²SCAN+rVV10": 2.29, "optB88-vdW": 2.02, "RPBE": 3.33, "range": "1.31 eV, 54% of their mean size (0.27 eV without RPBE)", "signs": "agree"}, "in_rev-vdW-DF2": {"bonded": "C to 2 Ru; O to 1 Ru", "bonds_to_the_slab_Å": {"C1–Ru(s)": [2.13, 2.14], "O8–Ru(s)": [2.08]}, "own_bonds_Å": {"C1–H2": 1.11, "C1–C3": 1.43, "C3–C4": 1.5, "C4–H5": 1.1, "C4–H6": 1.1, "C4–H7": 1.1, "C3–O8": 1.28}, "bader_charge_e": -0.59, "bader_charges_e": {"C1": -0.4, "H2": 0.01, "C3": 0.76, "C4": 0.01, "H5": 0.04, "H6": 0.04, "H7": 0.04, "O8": -1.08}, "work_function_eV": {"clean": 5.3, "with_it": 4.63}, "d_band_centre_of_the_bonded_atoms_when_clean_eV": -1.46, "largest_move_of_a_slab_atom_Å": 0.06, "wavenumbers_cm-1": "43 58 101 166 244 277 302 537 554 625 773 881 960 993 1121 1272 1339 1376 1421 1435 2876 2949 3006 3057", "poses_and_their_eV_above_it_on_the_structures_mesh": [["C to 2 Ru; O to 1 Ru", 0.0], ["C to 2 Ru; O to 1 Ru", 0.02]], "structure_Å": "C1 0.00 0.00 1.68; H2 0.00 -0.94 2.26; C3 -0.02 1.15 2.54; C4 -0.05 0.98 4.03; H5 -0.07 1.96 4.53; H6 -0.94 0.40 4.33; H7 0.83 0.42 4.36; O8 -0.01 2.35 2.10; Ru(s) 1.34 0.23 0.04; Ru(s) -1.35 0.23 0.04; Ru(s) 0.00 2.61 0.04"}, "run_times": ["a search for a fragment's poses with the learned potential PET-MAD (72 atoms): 357 s on 16 vCPUs (AMD EPYC).", "relaxations with a learned potential, and not DFT (72 atoms): 27 s on one shared H100.", "rev-vdW-DF2 relaxation of a slab, 3 runs (64 to 72 atoms): 29 to 222 s each on 16 vCPUs (AMD EPYC).", "rev-vdW-DF2 single point on a slab, with a search for lower electronic states, 3 runs (64 to 72 atoms): 18 to 325 s each on 16 vCPUs (AMD EPYC).", "r²SCAN+rVV10 single point on a slab, with a search for lower electronic states, 2 runs (64 to 72 atoms): 115 to 132 s each on 16 vCPUs (AMD EPYC).", "optB88-vdW single point on a slab, with a search for lower electronic states, 2 runs (64 to 72 atoms): 35 to 52 s each on 16 vCPUs (AMD EPYC).", "RPBE single point on a slab, with a search for lower electronic states, 2 runs (64 to 72 atoms): 31 to 39 s each on 16 vCPUs (AMD EPYC).", "rev-vdW-DF2 force constants of an adsorbate by finite differences in the DFT code, 2 runs (72 atoms): 314 to 394 s each on 16 vCPUs (AMD EPYC)."]}